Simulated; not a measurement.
{"formula": "YScRuO6", "space_group": "P-31c", "property": "electric field gradients and quadrupole couplings", "method": {"name": "r²SCAN", "program": "dft", "known_error": "In our tests on 74 crystals, none a known magnet or with a U, 83 quadrupole couplings lay typically 10% from the measured ones, but small ones can be far off, and in four salts with nearly degenerate d orbitals Fe's Mössbauer splittings were mostly 1.6 to 3 times too large."}, "notes": ["The gradients are for atoms at rest. Vzz is the tensor's principal value of largest size. A coupling is the size of eQVzz/h, for the isotope's tabulated quadrupole moment Q (Stone, IAEA, INDC(NDS)-0833, 2021).", "The gradients are those of the magnetic state, whose order, uneven filling of the orbitals or slight distortion can give a site a gradient or an asymmetry that the structure's symmetry forbids. Where it makes a site's atoms differ, the largest is given. An NQR line leaves out the hyperfine field of that order, which would split it.", "The remaining notes are on the crystal's structure and ground state.", "Without a U, r²SCAN can turn an insulating oxide or halide with moments into a metal.", "r²SCAN can give a metal moments that are too large, or that the real one lacks, and can choose the wrong order."], "caution": "Some of these results are doubtful; see the notes after them.", "structure": {"cell": {"a": 5.228, "c": 9.568}, "sites": [["Y", "2b", 0, 0, 0], ["Sc", "2c", "1/3", "2/3", 0.25], ["Ru", "2d", "2/3", "1/3", 0.25], ["O", "12i", 0.0254, 0.3681, 0.6379]], "relaxed_in": "r²SCAN", "starting_structure": "a calculated one from the Alexandria database"}, "values": {"sites": {"Y": {"Vzz_1e21_V_per_m2": -1.19, "asymmetry": 0.0}, "Sc": {"Vzz_1e21_V_per_m2": 1.55, "asymmetry": 0.0, "Vzz_axis": "along c", "isotope": "45Sc", "quadrupole_coupling_size_MHz": 8.24, "highest_NQR_line_MHz": 1.77}, "Ru": {"Vzz_1e21_V_per_m2": 5.44, "asymmetry": 0.0, "isotope": "101Ru", "quadrupole_coupling_size_MHz": 60.5, "highest_NQR_line_MHz": 18.1}, "O": {"Vzz_1e21_V_per_m2": 4.72, "asymmetry": 0.46, "isotope": "17O", "quadrupole_coupling_size_MHz": 2.92, "highest_NQR_line_MHz": 0.844}}}, "ground_state": {"method": "r²SCAN", "program": "dft", "energy_above_hull_meV_per_atom": 84, "magnetic_order": "ferromagnetic"}, "notes_on_the_results": {"notes": ["At Y, Ru and O, a coarser mesh of k-points may change the gradient by up to a quarter, or by 0.04 × 10²¹ V/m² where it is small.", "The remaining notes are on the crystal's structure and ground state.", "The Ru ions lie on a symmetry axis and, by a rough count from the net moment, may have their d level partly filled. Uniform strains that split it led to no clearly lower state, but no run started from a Jahn–Teller distortion that alternates from ion to ion. So r²SCAN could have missed a gap that needs such a distortion, or an order of the orbitals or charges.", "The ground state leaves out spin–orbit coupling, which is strong on Ru, and can change or remove the moments, and with them the order and any gap."]}, "run_times": {"this_property": ["r²SCAN single point with electric field gradients, 2 runs (18 atoms, spin-polarised): 32 s (600 k-points) and 41 s (1,008 k-points) on 16 vCPUs (AMD EPYC)."]}}